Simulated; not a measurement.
{"formula": "CaAgScF6", "space_group": "P4_2nm", "property": "infrared spectrum", "method": {"name": "r²SCAN, from the harmonic vibrations at Γ and the Born charges", "program": "dft", "known_error": "In our tests of r²SCAN on 200 measured infrared and Raman lines of 41 crystals, half of the frequencies were within 1.6% and nine in ten within 7%, soft ones worst, but no intensity was compared with a measurement."}, "notes": ["By symmetry, the optical modes are 3B1 + 9B2, seen in Raman spectra alone; 8A1 + 14E, seen in both Raman and infrared spectra; and 3A2, seen in neither.", "Only a few kinds of bond are examined in naming a mode's motion, so it may also stretch others.", "The lines are at their harmonic, transverse frequencies. Stability away from Γ wasn't calculated. Intensities are areas, averaged over directions and for a mole of the formula as it's written. A relative one has the largest as 100, and is null where symmetry forbids the line. Brackets give the direction of the field that is absorbed. Only the main shares of the kinetic energy are given.", "The remaining notes are on the crystal's structure and ground state.", "r²SCAN puts Cu's and Ag's filled d levels too high, so such a compound's gap is typically 1 to 2 eV too narrow, and can close."], "caution": "Some of these results are doubtful; see the notes after them.", "values": {"infrared_active_lines": 22, "strongest_line_cm-1": 432, "its_intensity_km_per_mol": 1349, "total_intensity_km_per_mol": 2946, "highest_polar_longitudinal_frequency_cm-1": 564, "lines": [{"frequency_cm-1": 28, "symmetry": "B1", "relative_intensity": null, "raman_active": true, "kinetic_energy": "F 100%", "motion": "turns ScF₆ groups"}, {"frequency_cm-1": 38, "symmetry": "E (⊥ c)", "relative_intensity": 0, "raman_active": true, "kinetic_energy": "Ag 80%"}, {"frequency_cm-1": 56, "symmetry": "A2", "relative_intensity": null, "raman_active": false, "kinetic_energy": "F 100%", "motion": "turns ScF₆ groups"}, {"frequency_cm-1": 58, "symmetry": "E (⊥ c)", "relative_intensity": 0, "raman_active": true, "kinetic_energy": "F 55%, Sc 22%, Ca 21%", "motion": "shifts ScF₆ groups"}, {"frequency_cm-1": 74, "symmetry": "B2", "relative_intensity": null, "raman_active": true, "kinetic_energy": "Ag 80%"}, {"frequency_cm-1": 95, "symmetry": "E (⊥ c)", "relative_intensity": 7, "raman_active": true, "kinetic_energy": "Ag 51%, F 39%"}, {"frequency_cm-1": 111, "symmetry": "A2", "relative_intensity": null, "raman_active": false, "kinetic_energy": "F 100%", "motion": "bends ScF₆ groups"}, {"frequency_cm-1": 115, "symmetry": "E (⊥ c)", "relative_intensity": 2, "raman_active": true, "kinetic_energy": "F 77%", "motion": "turns ScF₆ groups"}, {"frequency_cm-1": 126, "symmetry": "A1 (∥ c)", "relative_intensity": 2, "raman_active": true, "kinetic_energy": "Ag 64%, F 21%"}, {"frequency_cm-1": 133, "symmetry": "B1", "relative_intensity": null, "raman_active": true, "kinetic_energy": "F 100%", "motion": "bends ScF₆ groups"}, {"frequency_cm-1": 150, "symmetry": "E (⊥ c)", "relative_intensity": 0, "raman_active": true, "kinetic_energy": "F 76%, Ca 19%", "motion": "bends ScF₆ groups"}, {"frequency_cm-1": 167, "symmetry": "B2", "relative_intensity": null, "raman_active": true, "kinetic_energy": "F 47%, Sc 34%", "motion": "shifts ScF₆ groups"}, {"frequency_cm-1": 168, "symmetry": "E (⊥ c)", "relative_intensity": 7, "raman_active": true, "kinetic_energy": "F 70%, Ca 23%", "motion": "bends ScF₆ groups"}, {"frequency_cm-1": 190, "symmetry": "E (⊥ c)", "relative_intensity": 3, "raman_active": true, "kinetic_energy": "F 71%, Sc 19%"}, {"frequency_cm-1": 193, "symmetry": "B2", "relative_intensity": null, "raman_active": true, "kinetic_energy": "F 55%, Ca 36%"}, {"frequency_cm-1": 224, "symmetry": "B1", "relative_intensity": null, "raman_active": true, "kinetic_energy": "F 100%", "motion": "bends ScF₆ groups"}, {"frequency_cm-1": 230, "symmetry": "E (⊥ c)", "relative_intensity": 2, "raman_active": true, "kinetic_energy": "F 87%", "motion": "bends ScF₆ groups"}, {"frequency_cm-1": 230, "symmetry": "A2", "relative_intensity": null, "raman_active": false, "kinetic_energy": "F 100%", "motion": "bends ScF₆ groups"}, {"frequency_cm-1": 238, "symmetry": "A1 (∥ c)", "relative_intensity": 6, "raman_active": true, "kinetic_energy": "F 82%, Ca 16%", "motion": "bends ScF₆ groups"}, {"frequency_cm-1": 255, "symmetry": "E (⊥ c)", "relative_intensity": 6, "raman_active": true, "kinetic_energy": "F 86%", "motion": "bends ScF₆ groups"}, {"frequency_cm-1": 257, "symmetry": "B2", "relative_intensity": null, "raman_active": true, "kinetic_energy": "F 79%", "motion": "bends ScF₆ groups"}, {"frequency_cm-1": 263, "symmetry": "A1 (∥ c)", "relative_intensity": 20, "raman_active": true, "kinetic_energy": "F 74%, Ca 23%", "motion": "bends ScF₆ groups"}, {"frequency_cm-1": 280, "symmetry": "E (⊥ c)", "relative_intensity": 12, "raman_active": true, "kinetic_energy": "Ca 53%, F 32%"}, {"frequency_cm-1": 297, "symmetry": "E (⊥ c)", "relative_intensity": 0, "raman_active": true, "kinetic_energy": "F 46%, Ca 39%"}, {"frequency_cm-1": 301, "symmetry": "A1 (∥ c)", "relative_intensity": 0, "raman_active": true, "kinetic_energy": "F 46%, Ca 36%, Sc 18%"}, {"frequency_cm-1": 320, "symmetry": "B2", "relative_intensity": null, "raman_active": true, "kinetic_energy": "F 86%", "motion": "bends ScF₆ groups"}, {"frequency_cm-1": 343, "symmetry": "A1 (∥ c)", "relative_intensity": 17, "raman_active": true, "kinetic_energy": "F 79%, Sc 19%", "motion": "bends ScF₆ groups"}, {"frequency_cm-1": 381, "symmetry": "E (⊥ c)", "relative_intensity": 3, "raman_active": true, "kinetic_energy": "F 82%", "motion": "stretches Sc–F antisymmetrically"}, {"frequency_cm-1": 386, "symmetry": "B2", "relative_intensity": null, "raman_active": true, "kinetic_energy": "F 78%, Ca 21%", "motion": "bends ScF₆ groups"}, {"frequency_cm-1": 393, "symmetry": "A1 (∥ c)", "relative_intensity": 0, "raman_active": true, "kinetic_energy": "F 99%", "motion": "stretches Sc–F antisymmetrically"}, {"frequency_cm-1": 399, "symmetry": "B2", "relative_intensity": null, "raman_active": true, "kinetic_energy": "F 95%", "motion": "stretches Sc–F antisymmetrically"}, {"frequency_cm-1": 432, "symmetry": "E (⊥ c)", "relative_intensity": 100, "raman_active": true, "kinetic_energy": "F 64%, Sc 34%", "motion": "stretches Sc–F antisymmetrically"}, {"frequency_cm-1": 436, "symmetry": "E (⊥ c)", "relative_intensity": 0, "raman_active": true, "kinetic_energy": "F 63%, Sc 37%", "motion": "stretches Sc–F antisymmetrically"}, {"frequency_cm-1": 446, "symmetry": "A1 (∥ c)", "relative_intensity": 27, "raman_active": true, "kinetic_energy": "F 64%, Sc 35%", "motion": "stretches Sc–F antisymmetrically"}, {"frequency_cm-1": 509, "symmetry": "B2", "relative_intensity": null, "raman_active": true, "kinetic_energy": "F 86%", "motion": "stretches Sc–F"}, {"frequency_cm-1": 515, "symmetry": "A1 (∥ c)", "relative_intensity": 2, "raman_active": true, "kinetic_energy": "F 98%", "motion": "stretches Sc–F symmetrically"}, {"frequency_cm-1": 560, "symmetry": "B2", "relative_intensity": null, "raman_active": true, "kinetic_energy": "F 62%, Sc 33%", "motion": "stretches Sc–F antisymmetrically"}]}, "structure": {"cell": {"a": 5.17, "c": 10.36}, "sites": [["Ag", "2a", 0, 0, 0], ["Ca", "2a", 0, 0, 0.3291], ["Sc", "2a", 0, 0, 0.6652], ["F", "4c", 0.1759, 0.1759, 0.5127], ["F", "4c", 0.196, 0.196, 0.8029], ["F", "4c", 0.2245, 0.2245, 0.1786]], "relaxed_in": "r²SCAN", "starting_structure": "a calculated one from the Alexandria database"}, "ground_state": {"method": "r²SCAN", "program": "dft", "energy_above_hull_meV_per_atom": 41, "magnetic_order": "none"}, "notes_on_the_results": {"notes": ["The Born charges, as means over directions and each element's atoms, are 1.32 for Ag, 2.45 for Ca, 3.60 for Sc and −1.23 for F. A line's dipole needn't follow from the mean Born charges, since their principal values run from −1.99 to −0.68 for F.", "The lowest vibration at Γ, at 28 cm⁻¹, is too near zero to tell whether the crystal would distort."]}, "run_times": {"this_property": ["r²SCAN DFPT Γ-point phonons, permittivity and Born charges with their ground state (18 atoms, 75 k-points, further k-points of its own for the field's response): 99 s on 16 vCPUs (Intel Xeon)."]}}